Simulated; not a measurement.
{"title": "On fluorinated monoclinic HfO₂(-111), with 18.3 F per nm², one Hf atom takes 2 PEt₃", "sort": "ligand addition", "process": "A model of a step in thermal atomic layer etching. Materials and reagents are varied systematically, so this pair needn't be a known or workable etch.", "surface": "fluorinated monoclinic HfO₂(-111), with 18.3 F per nm². The reacting atom is one of the top Hf atoms, chosen for its bonds to F. As prepared it has 5 F and 3 O as neighbours, of which 1 F is terminal. But the starting surface here is a rebuilt form that a search found, 1.19 eV below the prepared one in r²SCAN+rVV10, in which the Hf atom has already come out onto the surface, 6.3 Å from its site, and has 6 F as neighbours. An O and an F have also traded sites 8 Å from that atom, which gives 0.2 eV of that gain.", "notation": "Each energy is that of its equation's right side less the left, so it's negative where energy is released. What isn't in square brackets is a gas. PEt₃ is triethylphosphine.", "series": [{"series": "On fluorides and fluorinated surfaces, a metal atom takes 2 PEt₃", "what_changes": "the surface", "here": "fluorinated monoclinic HfO₂(-111), with 18.3 F per nm²"}, {"series": "On fluorinated monoclinic HfO₂(-111), with 18.3 F per nm², one Hf atom takes 2 of a neutral base", "what_changes": "the ligand", "here": "PEt₃"}, {"series": "On fluorinated monoclinic HfO₂(-111), with 18.3 F per nm², one Hf atom takes one PEt₃ after another", "what_changes": "their number", "here": 2}], "method": {"slab": "The slab was cut from the bulk crystal, with 3 trilayers, of which the lowest is held. Some of the top layer's O were each exchanged for two F, at places that were sought with the learned potential PET-MAD and ranked in r²SCAN+rVV10. That layer is an oxyfluoride, with about a quarter of the F below the surface. Its back has the same ending, which is held too. For this record DFT relaxed all but the 48 held atoms of the slab's 132 (Hf₃₆O₄₈F₄₈), in a periodic cell of 11.87 by 12.09 Å at 114° (1.31 nm²) that is 30 Å high.", "dft": "Plane-wave PAW DFT in our DFT code, with a cutoff of 570 eV (around which the plane waves fade out), the Γ point alone, Gaussian smearing of 0.02 eV and a dipole correction. Each gas is one molecule in a box, at the same cutoff. Structures were converged on r²SCAN+rVV10's own forces, to 0.03 eV/Å unless a doubt says otherwise, by our optimiser, in which a learned potential only chooses the next point. Each energy is then a single point with a search for lower electronic states, magnetic ones included. The values in HSE06-D3(BJ), rev-vdW-DF2, RPBE and ωB97M-V are such single points on r²SCAN+rVV10's structures, and not those methods' own minima or saddles. RPBE has no dispersion term, so can put a state that dispersion binds, as it does a large adsorbed molecule, far too high.", "search": "Each changed surface was searched with the potential PET-MAD-S 1.6, learned from r²SCAN without spin, with D3(BJ) added, in 672 to 1008 relaxations from random starts, short hot dynamics, ligands placed anew and hops of anions. Only forms in which every ligand is whole and bonded to the reacting atom, and no other metal atom has moved by over 1.6 Å, were counted. Those counts include a deeper search, from new starts and with more moves of anions, for the starting surface, the surface with 1 PEt₃ on its Hf atom, the surface with 2 PEt₃ on its Hf atom and the surface without its Hf atom and 4 F. The prepared surface stays the start unless DFT puts another form over 0.1 eV lower. A further search began from a form of the state before that DFT had relaxed. More starts were then made from these states' forms and their relatives' (with other ligands, or more or fewer, on this slab or a like one), and most were first relaxed and ranked with a second learned potential. Such a start led DFT to the given form of [the starting surface] and [the surface without its Hf atom and 4 F]. This record's counts and times leave out that ranking, and the starts that weren't kept. Molecules' shapes and spins were searched with the learned potential OrbMol-v2. DFT relaxed the lowest one or few of each, and its own lowest is given. A lower form may exist."}, "known_errors": ["This sort of step hasn't been checked against measurements on surfaces.", "A search with twice the effort and another seed led DFT to a form of one of the changed surfaces over 0.1 eV lower in 11 of 46 repeated cases (by up to 1.33 eV). Those repeats were made without any deeper search. On halides, slabs with 1.5 to 2.1 times the atoms changed 12 cases' energies by 0.076 eV on average (2.1% of their mean size), and by at most 0.22. VASP, on the same structures and where it found the same total moments, changed 26 cases' energies by 0.035 eV on average (1.3% of their mean size), and by at most 0.18. A finer k-mesh changed 24 cases' energies by 0.007 eV on average (0.2% of their mean size), and by at most 0.08.", "With two or more ligands on the atom, one search alone can miss a far lower form. ", "Molecules and crystals passed our check of the changes between like cases, against measured or tabulated enthalpies, which include the vibrations that these energies lack. r²SCAN+rVV10's mean errors, with their shares of the enthalpies' mean size, were 0.17 eV (5%) for 19 sublimations of halides, 0.10 eV (9%) for 13 gaseous dimers and adducts, 0.31 eV (33%) for 9 gas reactions that each exchange two to four F for Cl (half of it from InF₃ alone) and 0.33 eV (35%) for 4 reactions that form gaseous acetylacetonates. In the first two groups its values mostly lie above the enthalpies. On r²SCAN+rVV10's structures the four shares were 4, 8, 50 and 52% in HSE06-D3(BJ); 11, 10, 39 and 46% in rev-vdW-DF2; 43, 42, 41 and 53% in RPBE; 4, 5, 35 and 24% in ωB97M-V.", "Energies are electronic ones, extrapolated to no smearing, with no zero-point, thermal or entropy terms and no spin–orbit coupling. They hold for this slab and coverage, and the slab's size wasn't varied for this case.", "These are differences between minima. No barrier was calculated, nor any decomposition of the ligands, and each gas is the one written molecule, though some would condense or form larger ones."], "doubts": ["Some of these results are doubtful; see the notes after them."], "values": [{"quantity": "energy to take up the last ligand", "definition": "[the surface with 1 PEt₃ on its Hf atom] + PEt₃ → [the surface with 2 PEt₃ on its Hf atom]", "eV": {"r²SCAN+rVV10": -1.59, "HSE06-D3(BJ)": -1.72, "rev-vdW-DF2": -1.42, "RPBE": -0.1, "ωB97M-V": -1.59}, "agreement": "The 4 methods with dispersion agree on the sign, and span 0.30 eV, or 19% of r²SCAN+rVV10's value. RPBE, without dispersion, has the same sign as r²SCAN+rVV10."}, {"quantity": "energy for the atom to leave with its ligands", "definition": "[the surface with 2 PEt₃ on its Hf atom] → [the surface without its Hf atom and 4 F] + HfF₄(PEt₃)₂", "eV": {"r²SCAN+rVV10": 4.31, "HSE06-D3(BJ)": 4.27, "rev-vdW-DF2": 3.41, "RPBE": 0.37, "ωB97M-V": 4.42}, "agreement": "The 4 methods with dispersion agree on the sign, and span 1.01 eV, or 23% of r²SCAN+rVV10's value. RPBE, without dispersion, has the same sign as r²SCAN+rVV10."}, {"quantity": "energy for the atom to leave as its plain halide", "definition": "[the starting surface] → [the surface without its Hf atom and 4 F] + HfF₄", "eV": {"r²SCAN+rVV10": 2.78, "HSE06-D3(BJ)": 2.59, "rev-vdW-DF2": 2.19, "RPBE": 1.03, "ωB97M-V": 2.87}, "agreement": "The 4 methods with dispersion agree on the sign, and span 0.68 eV, or 24% of r²SCAN+rVV10's value. RPBE, without dispersion, has the same sign as r²SCAN+rVV10."}, {"quantity": "energy of the whole removal from this site", "definition": "[the starting surface] + 2 PEt₃ → [the surface without its Hf atom and 4 F] + HfF₄(PEt₃)₂", "eV": {"r²SCAN+rVV10": 0.82, "HSE06-D3(BJ)": 0.67, "rev-vdW-DF2": 0.53, "RPBE": 0.34, "ωB97M-V": 0.97}, "agreement": "The 4 methods with dispersion agree on the sign, and span 0.44 eV, or 54% of r²SCAN+rVV10's value. RPBE, without dispersion, has the same sign as r²SCAN+rVV10."}], "notes": ["With 1 PEt₃, 1 of the surface's own O has changed site. That state's energy includes this, on which the methods can differ much.", "With 2 PEt₃, 1 of the surface's own O has changed site. That state's energy includes this, on which the methods can differ much."], "states": {"about": "All of these are r²SCAN+rVV10's, unless a key names another method. An atom's number is its place in the cell, and a bonded neighbour is any atom within about 1.3 times the sum of the covalent radii. A slab's gap and edges are those of the whole thin slab at its k-points, surface states and underside included, so they aren't the material's own. Where a molecule has no bound empty level, its LUMO is a state of its box. The dipole is the whole cell's, and is positive where its positive end is on top. Numbers differ from state to state. Positions are those of the reacting atom, its ligands and their bonded neighbours, or of the atoms around a vacancy, with the vacuum along +z.", "each": [{"state": "the starting surface", "formula": "Hf₃₆O₄₈F₄₈", "other_starts_relaxed_by_dft_lie_higher_by_eV": [0.22, 0.35, 0.62, 0.67, 0.68, 0.76, 0.77, 0.9, 1.19], "bonded_neighbours_Å": {"Hf112": "F127 1.88, F131 1.89, F95 1.89, F125 2.19, F130 2.20, F128 2.22"}, "bonds_that_tie_it_to_the_surface_Å": {"Hf112": [2.19, 2.2, 2.22]}, "bader_charges_e": {"Hf112": 2.85}, "gap_eV": {"r²SCAN+rVV10": 5.09, "HSE06-D3(BJ)": 6.27}, "band_edges_from_the_vacuum_eV": {"r²SCAN+rVV10": {"highest_filled": -9.91, "lowest_empty": -4.83}, "HSE06-D3(BJ)": {"highest_filled": -10.78, "lowest_empty": -4.51}}, "dipole_e_Å": -0.24, "positions_Å": "F95 0.26 -3.77 18.75; Hf112 -0.50 -2.18 18.07; F125 -1.22 -0.74 16.59; F127 -1.98 -1.86 19.19; F128 0.85 -2.43 16.33; F130 -1.84 -3.41 16.84; F131 0.70 -0.86 18.68"}, {"state": "the surface with 1 PEt₃ on its Hf atom", "formula": "Hf₃₆PC₆H₁₅O₄₈F₄₈", "other_starts_relaxed_by_dft_lie_higher_by_eV": [0.07, 0.25, 1.09, 1.13, 1.65, 1.7, 1.77, 1.85], "bonded_neighbours_Å": {"Hf112": "F116 1.89, F117 1.89, F130 2.07, F119 2.12, F122 2.13, P133 2.73"}, "bonds_that_tie_it_to_the_surface_Å": {"Hf112": [2.07, 2.12, 2.13]}, "ligands'_bonds_to_metal_atoms_Å": ["PEt₃: P133–Hf112 2.73"], "rise_from_its_starting_place_Å": -0.11, "bader_charges_e": {"Hf112": 2.77, "P133": 1.51, "sum over the ligands": 0.26}, "gap_eV": {"r²SCAN+rVV10": 4.27, "HSE06-D3(BJ)": 5.18}, "dipole_e_Å": 1.25}, {"state": "the surface with 2 PEt₃ on its Hf atom", "formula": "Hf₃₆P₂C₁₂H₃₀O₄₈F₄₈", "other_starts_relaxed_by_dft_lie_higher_by_eV": [0.04, 0.06, 0.06, 0.09, 2.28, 2.28, 2.36, 2.41], "bonded_neighbours_Å": {"Hf112": "F117 1.92, F116 1.93, F119 2.13, F122 2.17, F130 2.17, P155 2.78, P133 2.78"}, "bonds_that_tie_it_to_the_surface_Å": {"Hf112": [2.13, 2.17, 2.17]}, "ligands'_bonds_to_metal_atoms_Å": ["PEt₃: P133–Hf112 2.78", "PEt₃: P155–Hf112 2.78"], "rise_from_its_starting_place_Å": -0.05, "bader_charges_e": {"Hf112": 2.69, "P133": 1.57, "P155": 1.58, "sum over the ligands": 0.47}, "gap_eV": {"r²SCAN+rVV10": 3.38, "HSE06-D3(BJ)": 4.25}, "band_edges_from_the_vacuum_eV": {"r²SCAN+rVV10": {"highest_filled": -5.83, "lowest_empty": -2.45}, "HSE06-D3(BJ)": {"highest_filled": -6.38, "lowest_empty": -2.13}}, "dipole_e_Å": 1.51, "positions_Å": "Hf112 -0.31 -2.09 18.02; F116 1.38 -2.25 18.95; F117 -1.70 -1.94 19.33; F119 0.89 -2.51 16.31; F122 -1.10 -0.71 16.54; F130 -1.72 -3.23 16.83; P133 0.19 0.45 19.03; C134 1.86 1.13 18.67; C135 2.23 2.43 19.37; C136 -1.01 1.75 18.55; C137 -2.44 1.41 18.94; C138 0.06 0.42 20.86; C139 1.16 -0.39 21.55; H140 2.57 0.33 18.91; H141 1.90 1.25 17.60; H142 2.23 2.34 20.45; H143 3.23 2.73 19.04; H144 1.55 3.24 19.09; H145 -0.69 2.69 19.02; H146 -0.91 1.89 17.47; H147 -3.13 2.16 18.55; H148 -2.57 1.36 20.03; H149 -2.75 0.44 18.54; H150 0.06 1.45 21.21; H151 -0.92 0.00 21.09; H152 2.15 0.01 21.34; H153 1.01 -0.36 22.63; H154 1.15 -1.43 21.23; P155 -0.32 -4.67 19.04; C156 0.97 -5.87 18.53; C157 2.40 -5.34 18.63; C158 -0.10 -4.47 20.85; C159 -0.10 -5.76 21.67; C160 -1.86 -5.63 18.82; C161 -3.12 -4.93 19.31; H162 0.73 -6.15 17.51; H163 0.84 -6.77 19.13; H164 3.11 -6.07 18.25; H165 2.53 -4.41 18.07; H166 2.67 -5.12 19.67; H167 0.84 -3.92 20.98; H168 -0.90 -3.80 21.18; H169 0.73 -6.41 21.40; H170 0.00 -5.53 22.73; H171 -1.03 -6.32 21.54; H172 -1.73 -6.60 19.30; H173 -1.93 -5.85 17.75; H174 -3.26 -3.97 18.83; H175 -3.09 -4.76 20.39; H176 -3.99 -5.55 19.10"}, {"state": "PEt₃", "formula": "PC₆H₁₅", "other_starts_relaxed_by_dft_lie_higher_by_eV": [0.1], "bader_charges_e": {"P1": 1.51}}, {"state": "the surface without its Hf atom and 4 F", "formula": "Hf₃₅O₄₈F₄₄", "other_starts_relaxed_by_dft_lie_higher_by_eV": [0.29, 0.32, 0.35, 0.35, 0.69, 0.93, 1.0, 1.0, 1.02, 1.18], "bonded_neighbours_Å": {"F124": "Hf105 1.89", "F126": "Hf111 1.89", "F121": "Hf103 1.89", "Hf105": "F124 1.89, F100 2.22, O93 2.11, O110 2.14, O88 2.18, O86 2.21, O80 2.23", "F123": "Hf106 1.90", "Hf112": "F127 1.87, F116 2.10, F99 2.22, F113 2.43, O85 2.05, O110 2.12, O88 2.14", "Hf106": "F123 1.90, F119 2.18, O89 2.10, O108 2.12, O85 2.14, O91 2.23, O79 2.27"}, "gap_eV": {"r²SCAN+rVV10": 5.04, "HSE06-D3(BJ)": 6.23}, "dipole_e_Å": -0.01, "positions_Å": "Hf105 -3.50 9.35 14.50; Hf106 2.61 13.06 14.53; Hf112 -0.61 10.79 15.18; F121 -6.46 10.78 16.63; F123 2.82 12.85 16.41; F124 -3.72 9.42 16.38; F126 -7.11 7.24 16.94"}, {"state": "HfF₄(PEt₃)₂", "formula": "HfP₂C₁₂H₃₀F₄", "other_starts_relaxed_by_dft_lie_higher_by_eV": [0.05], "bonded_neighbours_Å": {"Hf1": "F4 1.92, F2 1.92, F3 1.96, F5 1.96, P6 2.84, P28 2.86"}, "bader_charges_e": {"Hf1": 2.71, "F2": -0.73, "F3": -0.76, "F4": -0.73, "F5": -0.76, "P6": 1.55, "P28": 1.55}, "homo_lumo_gap_eV": {"r²SCAN+rVV10": 5.02, "HSE06-D3(BJ)": 5.89}, "positions_Å": "Hf1 11.71 11.02 10.47; F2 13.28 10.90 11.56; F3 10.60 12.13 11.63; F4 12.17 12.33 9.14; F5 11.97 9.41 9.38; P6 10.83 9.04 12.31; C7 11.43 9.44 14.00; C8 10.74 10.66 14.60; C9 9.04 8.71 12.53; C10 8.64 7.76 13.66; C11 11.55 7.38 11.99; C12 13.07 7.41 11.83; H13 12.50 9.64 13.89; H14 11.33 8.56 14.64; H15 11.18 10.90 15.57; H16 10.83 11.53 13.95; H17 9.67 10.47 14.76; H18 8.56 9.68 12.66; H19 8.69 8.32 11.57; H20 9.08 6.77 13.52; H21 7.56 7.64 13.70; H22 8.97 8.13 14.63; H23 11.26 6.70 12.79; H24 11.09 7.02 11.07; H25 13.36 8.07 11.02; H26 13.56 7.77 12.74; H27 13.45 6.41 11.62; P28 9.25 10.95 9.01; C29 7.61 10.94 9.83; C30 7.40 12.13 10.76; C31 9.23 12.47 7.98; C32 8.00 12.70 7.12; C33 9.13 9.58 7.79; C34 9.06 8.21 8.46; H35 7.54 10.01 10.39; H36 6.83 10.90 9.05; H37 6.45 12.05 11.28; H38 8.21 12.20 11.49; H39 7.40 13.07 10.20; H40 9.39 13.30 8.67; H41 10.14 12.42 7.38; H42 7.83 11.89 6.41; H43 8.11 13.62 6.53; H44 7.09 12.82 7.72; H45 8.27 9.74 7.14; H46 10.04 9.65 7.18; H47 9.93 8.06 9.11; H48 8.15 8.10 9.05; H49 9.06 7.42 7.71"}, {"state": "HfF₄", "formula": "HfF₄", "bonded_neighbours_Å": {"Hf1": "F5 1.89, F2 1.89, F4 1.89, F3 1.89"}, "bader_charges_e": {"Hf1": 2.78, "F5": -0.69}}]}, "notes_on_the_results": {"doubts": ["In the surface with 2 PEt₃ on its Hf atom the ligands come within 2.4 Å of their periodic images, so its energy is that of a crowded layer."]}, "run_times": ["r²SCAN+rVV10 relaxation in our DFT code, with the learned potential PET-MAD choosing the steps, 44 runs (127 to 176 atoms): 49 to 346 s each on 16 vCPUs (AMD EPYC, AMD EPYC 9755, Intel Xeon).", "r²SCAN+rVV10 single point in our DFT code, with a search for lower electronic states, 44 runs (127 to 176 atoms): 107 to 535 s each on 16 vCPUs (AMD EPYC, AMD EPYC 9755, Intel Xeon, Intel Xeon 6975P-C).", "search for low forms with the learned potential PET-MAD and D3(BJ), 12 runs (127 to 176 atoms): 794 to 7,821 s each on 16 vCPUs (AMD EPYC, Intel Xeon).", "search for low forms with the learned potential PET-MAD and D3(BJ), 2 runs (132 atoms): 2,645 to 3,143 s each on 32 vCPUs (AMD EPYC).", "rev-vdW-DF2 single point in our DFT code, with a search for lower electronic states, 5 runs (127 to 176 atoms): 71 to 153 s each on 16 vCPUs (AMD EPYC, AMD EPYC 9755, Intel Xeon 6975P-C).", "RPBE single point in our DFT code, with a search for lower electronic states, 5 runs (127 to 176 atoms): 51 to 153 s each on 16 vCPUs (AMD EPYC, AMD EPYC 9755, Intel Xeon 6975P-C).", "HSE06-D3(BJ) single point in our DFT code, with a search for lower electronic states, 5 runs (127 to 176 atoms): 23 to 27 s each on one H100.", "ωB97M-V single point in our DFT code, with a search for lower electronic states, 5 runs (127 to 176 atoms): 56 to 74 s each on one H100.", "search for a molecule's low forms with the learned potential OrbMol-v2, 3 runs (5 to 49 atoms): 16 to 174 s each on 8 vCPUs (AMD EPYC, Intel Xeon).", "r²SCAN+rVV10 relaxation of a molecule in our DFT code, with the learned potential OrbMol-v2 choosing the steps, 5 runs (5 to 49 atoms): 21 to 111 s each on 16 vCPUs (AMD EPYC).", "r²SCAN+rVV10 single point of a molecule in our DFT code, with a search for lower electronic states, 3 runs (5 to 22 atoms): 57 to 63 s each on 8 vCPUs (AMD EPYC).", "rev-vdW-DF2 single point of a molecule in our DFT code, with a search for lower electronic states, 2 runs (5 to 22 atoms): 22 to 40 s each on 8 vCPUs (AMD EPYC).", "RPBE single point of a molecule in our DFT code, with a search for lower electronic states, 2 runs (5 to 22 atoms): 11 to 18 s each on 8 vCPUs (AMD EPYC).", "HSE06-D3(BJ) single point of a molecule in our DFT code, with a search for lower electronic states, 2 runs (5 to 22 atoms): 11 to 15 s each on one H200.", "ωB97M-V single point of a molecule in our DFT code, with a search for lower electronic states (22 atoms): 21 s on one H200.", "r²SCAN+rVV10 single point of a molecule in our DFT code, with a search for lower electronic states, 2 runs (49 atoms): 103 to 151 s each on 16 vCPUs (AMD EPYC, Intel Xeon).", "rev-vdW-DF2 single point of a molecule in our DFT code, with a search for lower electronic states (49 atoms): 103 s on 16 vCPUs (Intel Xeon).", "RPBE single point of a molecule in our DFT code, with a search for lower electronic states (49 atoms): 37 s on 16 vCPUs (AMD EPYC).", "HSE06-D3(BJ) single point of a molecule in our DFT code, with a search for lower electronic states (49 atoms): 298 s on 16 vCPUs (AMD EPYC).", "a run of our DFT code that needed more memory (49 atoms): 125 s on 16 vCPUs (AMD EPYC).", "ωB97M-V single point of a molecule in our DFT code, with a search for lower electronic states (49 atoms): 533 s on 32 vCPUs (Intel Xeon).", "ωB97M-V single point of a molecule in our DFT code, with a search for lower electronic states (5 atoms): 17 s on one H100."]}